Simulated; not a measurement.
{"formula": "LaHfTaO6", "space_group": "P-31c", "property": "effective masses", "method": {"name": "r²SCAN without spin–orbit coupling or phonons, as the bare bands' conductivity masses, averaged over each edge's carriers at 300 K", "program": "The DFT code and BoltzTraP2 26.3.1"}, "notes": ["A carrier's mass is the harmonic mean over directions.", "The distance to the next band is the least at one k-point, among the states within 0.1 eV of the edge.", "Spin–orbit coupling on its heavy atoms can change the masses markedly.", "Coordinates of k are in the reciprocal axes of the conventional cell.", "The remaining notes are on the crystal's structure and ground state.", "In a wide-gap oxide of Ti, V, Nb, Ta, Mo or W, the gap in r²SCAN is typically 0 to 15% below the measured edge of absorption, by our tests."], "caution": "Some of these results are doubtful; see the notes after them.", "values": {"electron_mass_mₑ": 3.2, "electron_masses_by_direction_mₑ": {"in the ab plane": 2.3, "along c": 12}, "electron_density_of_states_mass_mₑ": 7.5, "effective_density_of_conduction_states_at_300_K_per_cm3": 5.2e+20, "conduction_bottom_at": "near k = (0.66, −0.33, 0.09)", "distance_to_the_next_conduction_band_eV": 0.0, "hole_mass_mₑ": 2.3, "hole_masses_by_direction_mₑ": {"in the ab plane": 2.8, "along c": 1.8}, "hole_density_of_states_mass_mₑ": 5.1, "effective_density_of_valence_states_at_300_K_per_cm3": 2.9e+20, "valence_top_at": "M", "distance_to_the_next_valence_band_eV": 0.02}, "structure": {"cell": {"a": 5.393, "c": 10.236}, "sites": [["La", "2b", 0, 0, 0], ["Hf", "2c", "1/3", "2/3", 0.25], ["Ta", "2d", "2/3", "1/3", 0.25], ["O", "12i", 0.0122, 0.3745, 0.6424]], "relaxed_in": "r²SCAN", "starting_structure": "a calculated one from the Alexandria database"}, "ground_state": {"method": "r²SCAN", "program": "dft", "energy_above_hull_meV_per_atom": 49, "magnetic_order": "none"}, "notes_on_the_results": {"notes": ["Two bands meet at the conduction bottom.", "HSE06 puts the conduction bottom at M, so the electrons' masses may differ from these."], "on_the_method": {"known_error": "We have no test on bands as narrow as its electrons', whose masses depend strongly on the functional, and whose real carriers often hop as small polarons, while in our tests the holes' masses of nine semiconductors were 13% off HSE06's."}}, "run_times": {"this_property": ["r²SCAN single point with band energies, 2 runs (18 atoms, 48 k-points): 10 s (bands at 1 k-point) and 14 s (bands at 35 k-points) on 4 vCPUs (AMD EPYC).", "r²SCAN single point with band energies, 4 runs (18 atoms, 48 k-points): from 19 s (bands at 213 k-points) to 28 s (bands at 320 k-points) on 16 vCPUs (AMD EPYC), summing to 93 s.", "BoltzTraP2, band interpolation and Boltzmann transport (18 atoms, 14 bands, 395 irreducible k-points): 7 s on 4 vCPUs (AMD EPYC).", "Together these used 27 vCPU-minutes."]}}